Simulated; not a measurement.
{"formula": "Sr3Cu2O5", "space_group": "Immm", "property": "dielectric response", "method": {"name": "PBEsol+U (U = 7 eV on Cu) perturbation theory, at 0 K, in its magnetic order and averaged over that order's domains", "program": "dft", "known_error": "In our tests of PBEsol on magnetic insulators, nearly all with a U, the electronic permittivity was typically 17% above the measured one (17 crystals, whose mean errors ran from 5 to 40%), and the static one typically 15% off, mostly too high, and at worst by about 43% (19, many measured at room temperature)."}, "notes": ["The indices and the reflectance, at normal incidence, hold well below the gap and above the vibrations, and the polarisability is by Clausius and Mossotti's relation. A single permittivity is a mean over directions, and the single index and the reflectance follow from the mean electronic permittivity. The principal indices are listed lowest first, and the birefringence is their spread.", "Tensors have x along a and y in the plane of a and b, and a Born tensor is that of the atom at its site's listed position, with a row for each direction of the field. An element's sites are numbered in the structure's order.", "The listed frequencies are harmonic, at Γ and transverse, with each degenerate set given once. Stability away from Γ wasn't calculated.", "The remaining notes are on the crystal's structure and ground state.", "r²SCAN can choose the wrong magnetic order, or give one to a crystal that really has none."], "caution": "Some of these results are doubtful; see the notes after them.", "values": {"static_permittivity": 15.2, "electronic_permittivity": 7.46, "ionic_permittivity": 7.78, "refractive_index": 2.73, "principal_refractive_indices": [2.004, 2.583, 3.421], "birefringence": 1.417, "reflectance_below_the_gap": 0.215, "electronic_polarisability_Å3_per_formula_unit": 22.5, "static_permittivity_tensor": [[12.8, 0, 0], [0, 19.7, 0], [0, 0, 13.3]], "electronic_permittivity_tensor": [[4.02, 0, 0], [0, 11.7, 0], [0, 0, 6.67]], "born_charges_e": [{"site": "Sr1", "mean": 2.28, "tensor": [[2.96, 0, 0], [0, 2.25, 0], [0, 0, 1.64]]}, {"site": "Sr2", "mean": 2.63, "tensor": [[2.6, 0, 0], [0, 2.29, 0], [0, 0, 3.0]]}, {"site": "Cu", "mean": 1.63, "tensor": [[0.18, 0, 0], [0, 2.75, 0], [0, 0, 1.94]]}, {"site": "O1", "mean": -1.82, "tensor": [[-1.6, 0, 0], [0, -1.59, 0], [0, 0, -2.27]]}, {"site": "O2", "mean": -2.35, "tensor": [[-1.84, 0, 0], [0, -1.93, 0], [0, 0, -3.29]]}, {"site": "O3", "mean": -2.14, "tensor": [[-1.62, 0, 0], [0, -3.44, 0], [0, 0, -1.34]]}], "infrared_active_frequencies_cm-1": [82, 105, 147, 171, 171, 174, 190, 192, 272, 286, 308, 346, 445, 524, 525], "permittivity_that_each_adds": [0.03, 0.04, 1.18, 0.01, 0.84, 0.01, 0.35, 0.77, 1.35, 0.06, 1.14, 0.62, 0.69, 0.1, 0.59], "other_optical_frequencies_cm-1": [82, 107, 155, 173, 177, 206, 226, 276, 314, 387, 498, 517], "highest_polar_longitudinal_frequency_cm-1": 569}, "structure": {"cell": {"a": 3.483, "b": 3.918, "c": 20.451}, "sites": [["Sr", "2a", 0, 0, 0], ["Sr", "4i", 0, 0, 0.186], ["Cu", "4i", 0, 0, 0.4043], ["O", "2c", 0.5, 0.5, 0], ["O", "4i", 0, 0, 0.309], ["O", "4j", 0.5, 0, 0.0954]], "relaxed_in": "r²SCAN", "starting_structure": "a calculated one, made by putting other elements into a structure from the Materials Project or the Crystallography Open Database and relaxing it with the learned potential PET-OMat"}, "ground_state": {"method": "r²SCAN", "program": "dft", "energy_above_hull_meV_per_atom": 3, "magnetic_order": "antiferromagnetic"}, "notes_on_the_results": {"notes": ["Perturbation theory here doesn't take r²SCAN with spin, so the crystal was relaxed again in PBEsol+U, with a U of 7 eV on Cu. These results are for that crystal, and the structure that is given is the one from which it began. The new cell is 1.3% smaller, and its gap on the k-mesh is 0.95 eV.", "Of the 7.78 that the ions add to the mean permittivity, 1.35 comes from the vibration at 272 cm⁻¹ (kinetic energy 83% O and 11% Cu), 1.18 from that at 147 cm⁻¹ (48% Cu, 39% Sr and 13% O) and 1.14 from that at 308 cm⁻¹ (84% O and 13% Cu). The polar vibrations' mean frequency, weighted by what each adds and taken over inverse squares, is 222 cm⁻¹. That leaves out those under 147 cm⁻¹, which together add only 0.07.", "The lowest optical vibration's kinetic energy is 57% Sr, 27% Cu and 16% O, and the highest one's 87% O and 13% Cu.", "With so narrow a gap the electronic permittivity can be far off.", "Whether it has a gap depends on its magnetic state, since it is a metal in at least one other that was tried.", "The structure's symmetry forbids piezoelectricity.", "A separate calculation in HSE06, on the structure that is given, gave a mean electronic permittivity of 4.42. HSE06 was usually the nearer to measurement in our tests on magnets, so this record's electronic permittivity and indices may be too high by more than its known error says. But with so narrow a gap HSE06's can be far off too.", "The remaining notes are on the crystal's structure and ground state.", "Without a U, the gap in r²SCAN of a compound with moments on an open d shell can be several times too narrow."]}, "run_times": {"this_property": ["PBEsol+U single point, 4 runs (20 atoms, spin-polarised): from 5 s (20 k-points, light settings) to 45 s (40 k-points) on 4 vCPUs, summing to 86 s.", "PBEsol+U single point, 2 runs (20 atoms, spin-polarised): 12 s (162 k-points) and 30 s (160 k-points) on 16 vCPUs (AMD EPYC).", "PBEsol+U search for the lowest filling of the orbitals, 2 runs (20 atoms, 10 k-points, spin-polarised, light settings): 4 to 12 s each on 4 vCPUs.", "PBEsol+U relaxation (20 atoms, 72 k-points, spin-polarised, 6 steps): 92 s on 16 vCPUs (AMD EPYC).", "PBEsol+U single point with band energies, 3 runs (20 atoms, 162 k-points, spin-polarised): from 35 s (bands at 60 k-points) to 46 s (bands at 149 k-points) on 16 vCPUs (AMD EPYC), summing to 2.0 min.", "PBEsol+U DFPT Γ-point phonons, permittivity and Born charges with their ground state (20 atoms, 108 k-points, spin-polarised): 1.8 h on 16 vCPUs (AMD EPYC).", "Together these used 30 vCPU-hours."]}}